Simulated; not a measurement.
{"formula": "VRuAs", "space_group": "F-43m", "property": "piezoelectric response", "method": {"name": "r²SCAN, from the Berry phases and stresses of strained cells, the Born charges and the vibrations at Γ, at 0 K", "program": "dft", "known_error": "In our tests of r²SCAN on three crystals like wurtzite, d₃₃ was 2 to 20% from the measured one, and a soft crystal's coefficients, or those whose electrons' and atoms' parts largely cancel, can be much further off."}, "notes": ["The coefficients are the independent ones of one domain, in Voigt's notation, with x along a and y in the plane of a and b. e is for a held strain, and d for a free crystal. Both change sign in the inverted crystal."], "caution": "The crystal's structure or ground state is in some doubt; see the notes after the results.", "values": {"largest_longitudinal_e_C_per_m2": 1.82, "largest_longitudinal_d_pC_per_N": 12.7, "largest_shear_d_pC_per_N": 22.0, "size_of_hydrostatic_d_pC_per_N": 0.0, "largest_longitudinal_g_mV_m_per_N": 29.3, "largest_thickness_coupling_k2_percent": 2.8, "largest_shear_thickness_coupling_k2_percent": 8.0, "largest_clamped_film_e31f_C_per_m2": 1.89, "largest_harvesting_figure_GPa": 8.7, "e_C_per_m2": {"e14": -1.58}, "d_pC_per_N": {"d14": -22.0}, "elastic_constants_GPa": {"C11": 266, "C12": 164, "C44": 71.9}}, "structure": {"cell": {"a": 5.75}, "sites": [["V", "4a", 0, 0, 0], ["Ru", "4c", 0.25, 0.25, 0.25], ["As", "4b", 0.5, 0.5, 0.5]], "relaxed_in": "r²SCAN", "starting_structure": "a calculated one from the Open Quantum Materials Database"}, "ground_state": {"method": "r²SCAN", "program": "dft", "energy_above_hull_meV_per_atom": 0, "magnetic_order": "none"}, "notes_on_the_results": {"notes": ["The longitudinal e is largest in size along [111], at −1.82 C/m². Of that, −1.17 comes from the electrons with the atoms held, and −0.65 from the atoms' shifts, to which the vibration at 259 cm⁻¹ (55% Ru, 28% As and 17% V, by kinetic energy) gives −1.85.", "A plate's most nearly longitudinal thickness vibration has a coupling k² of up to 2.8%, with the plate's normal along [111]. Along it, the static permittivity with the cell held is 45.0, and the stiffness against stretching is 294 GPa. A shear thickness vibration's k² is up to 8.0%, with the normal along [110]. Its motion is along (x, y, z) = (0.00, 0.00, 1.00), with an e of 1.58 C/m² in size and a stiffness at zero field of 71.9 GPa. The static permittivity along that normal is 45.0.", "In a film that its substrate holds in the plane, the transverse coefficient e₃₁,f, which is the charge on its faces for a stretch in the plane, is up to 1.89 C/m² in size, with the film's normal along (x, y, z) = (0.53, 0.53, 0.66). With that normal, e₃₁,f is +1.89 C/m² for a stretch along (x, y, z) = (0.71, −0.71, 0.00), against +1.66 for one across that. Of the +1.89, +1.21 comes from the electrons with the atoms held, and +0.68 from the atoms' shifts, to which the vibration at 259 cm⁻¹ (55% Ru, 28% As and 17% V, by kinetic energy) gives +1.91. The harvesting figure e₃₁,f²/ε is up to 8.7 GPa, with the normal along (x, y, z) = (0.54, 0.54, 0.65), where the film's relative permittivity is 46.4.", "In size, the largest longitudinal d is 12.7 pC/N, along [111]. The largest voltage coefficient g of a plate with electrodes on its faces, which is d over the free crystal's permittivity, both along its normal, is 29.3 mV m/N, along [111]. The largest shear coefficient of any cut is 22.0 pC/N in size, with the field along [001], and the shear in the plane normal to the field. The crystal isn't polar, so an equal pressure on all sides gives no polarisation.", "The remaining notes are on the crystal's structure and ground state.", "Learned potentials relaxed some other structures of this formula and put them higher, and DFT didn't calculate them, so one may still be lower.", "In r²SCAN, a gap as narrow as this crystal's is often half the real one, or less."]}, "run_times": {"this_property": ["r²SCAN DFPT Γ-point phonons, permittivity and Born charges with their ground state (3 atoms, 8×8×8 k-mesh, further k-points of its own for the field's response): 19 s on 4 vCPUs (AMD EPYC).", "r²SCAN single point with Berry-phase polarisation, 3 runs (3 atoms, 8×8×8 k-mesh): 6 to 13 s each on 4 vCPUs (AMD EPYC), summing to 30 s.", "Together these used 3.3 vCPU-minutes."]}}